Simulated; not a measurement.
{"formula": "Ba4LaPt3O12", "space_group": "C2/m", "property": "electric field gradients and quadrupole couplings", "method": {"name": "r²SCAN", "program": "dft", "known_error": "In our tests on 74 crystals, none a known magnet or with a U, 83 quadrupole couplings lay typically 10% from the measured ones, but small ones can be far off, and in four salts with nearly degenerate d orbitals Fe's Mössbauer splittings were mostly 1.6 to 3 times too large."}, "notes": ["The gradients are for atoms at rest. Vzz is the tensor's principal value of largest size. A coupling is the size of eQVzz/h, for the isotope's tabulated quadrupole moment Q (Stone, IAEA, INDC(NDS)-0833, 2021). A site's number counts its element's sites in the structure's order.", "Spin–orbit coupling is left out, which can move the gradients at and beside Pt. In our tests it moved some heavy elements' by next to nothing, and Bi's in Bi₂Se₃ by over half.", "The gradients are those of the magnetic state, whose order, uneven filling of the orbitals or slight distortion can give a site a gradient or an asymmetry that the structure's symmetry forbids. Where it makes a site's atoms differ, the largest is given. An NQR line leaves out the hyperfine field of that order, which would split it.", "The remaining notes are on the crystal's structure and ground state.", "Without a U, r²SCAN can turn an insulating oxide or halide with moments into a metal.", "r²SCAN can give a metal moments that are too large, or that the real one lacks, and can choose the wrong order."], "caution": "Some of these results are doubtful; see the notes after them.", "values": {"sites": {"Ba1": {"Vzz_1e21_V_per_m2": 7.77, "asymmetry": 0.47, "isotope": "137Ba", "quadrupole_coupling_size_MHz": 44.4, "highest_NQR_line_MHz": 23.0}, "Ba2": {"Vzz_1e21_V_per_m2": 5.65, "asymmetry": 0.27, "isotope": "137Ba", "quadrupole_coupling_size_MHz": 32.2, "highest_NQR_line_MHz": 16.3}, "La": {"Vzz_1e21_V_per_m2": -6.9, "asymmetry": 0.08, "Vzz_axis": "at 43° to its shortest bond (to O)", "isotope": "139La", "quadrupole_coupling_size_MHz": 34.4, "highest_NQR_line_MHz": 7.36}, "Pt1": {"Vzz_1e21_V_per_m2": null}, "Pt2": {"Vzz_1e21_V_per_m2": null}, "O1": {"Vzz_1e21_V_per_m2": 11.7, "asymmetry": 0.37, "isotope": "17O", "quadrupole_coupling_size_MHz": 7.22, "highest_NQR_line_MHz": 2.11}, "O2": {"Vzz_1e21_V_per_m2": -10.4, "asymmetry": 0.4, "isotope": "17O", "quadrupole_coupling_size_MHz": 6.42, "highest_NQR_line_MHz": 1.87}, "O3": {"Vzz_1e21_V_per_m2": 11.2, "asymmetry": 0.14, "isotope": "17O", "quadrupole_coupling_size_MHz": 6.92, "highest_NQR_line_MHz": 2.07}, "O4": {"Vzz_1e21_V_per_m2": -11.2, "asymmetry": 0.4, "isotope": "17O", "quadrupole_coupling_size_MHz": 6.91, "highest_NQR_line_MHz": 2.01}}}, "structure": {"cell": {"a": 10.289, "b": 5.899, "c": 11.333, "beta": 113.87}, "sites": [["Ba", "4i", 0.1325, 0, 0.3771], ["Ba", "4i", 0.2673, 0, 0.8532], ["La", "2a", 0, 0, 0], ["Pt", "2d", 0, 0.5, 0.5], ["Pt", "4i", 0.4392, 0, 0.2399], ["O", "4i", 0.2497, 0, 0.0961], ["O", "4i", 0.3737, 0, 0.598], ["O", "8j", 0.0026, 0.2626, 0.1536], ["O", "8j", 0.1094, 0.2786, 0.6439]], "relaxed_in": "r²SCAN", "starting_structure": "a guess, made by putting other elements into another crystal's structure, and relaxing or resizing it with learned potentials"}, "ground_state": {"method": "r²SCAN", "program": "dft", "energy_above_hull_meV_per_atom": 6, "magnetic_order": "ferromagnetic", "kind_of_order_is_decided_in_this_method": false}, "notes_on_the_results": {"notes": ["In 10²¹ V/m², Vzz comes out as −3.4 (asymmetry 0.45) at Pt1 and −8.15 (asymmetry 0.06) at Pt2. That isn't given as a value, since it's what is left of large parts that cancel, on which our codes have disagreed.", "At Ba1, Ba2, O1, O2, O3 and O4, a coarser mesh of k-points may change the gradient by up to a quarter, or by 0.04 × 10²¹ V/m² where it is small.", "The remaining notes are on the crystal's structure and ground state.", "The magnetic order is undecided, since a rougher run with opposed spins, which are slight within the atomic spheres, ended near or below parallel spins and wasn't followed up.", "The ground state's Fermi level lies about 0.2 eV below a gap of about 2.3 eV, with 1 hole between them for every 20 atoms. A functional without exact exchange, or a high symmetry, can spread out a carrier that the real crystal traps."]}, "run_times": {"this_property": ["r²SCAN single point with electric field gradients, 2 runs (20 atoms, spin-polarised): 85 s (300 k-points) and 2.8 min (605 k-points) on 16 vCPUs (AMD EPYC)."]}}